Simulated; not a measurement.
{"formula": "C8H2O4Cl4", "space_group": "P2_1/c", "property": "Bader charges", "method": {"name": "r²SCAN+rVV10, with Bader's analysis of the density", "program": "our DFT code", "known_error": "In our tests on over 100 crystals, our DFT code's and VASP's mean charges of an element differed by 0.01 e in the median, and by about 0.3 e at most, in perchlorates, where our DFT code's match a calculation with all the electrons."}, "notes": ["Sites are numbered by element in the order of the structure's list, and are given only where an element's atoms differ by 0.05 e or more.", "A Bader charge is not an oxidation state: in a salt it's usually smaller, and in an alloy it also counts how the atoms share the space.", "Our own script averages the atoms' charges, and gives any maximum of the density on a bond between two like atoms of a non-metal or metalloid to those atoms.", "The remaining notes are on the crystal's structure and ground state.", "In a crystal of molecules, the gap in r²SCAN+rVV10 was typically 35 to 45% narrower than by G₀W₀ in our tests."], "caution": "The crystal's structure or ground state is in some doubt; see the notes after the results.", "values": {"mean_charges_e": {"C": 0.53, "H": 0.66, "O": -1.22, "Cl": -0.17}, "charges_of_unlike_sites_e": {"C1": 0.07, "C2": 1.75, "C3": 0.15, "C4": 0.16}, "mean_basin_volumes_Å3": {"C": 7.9, "H": 1.4, "O": 16.6, "Cl": 27.4}}, "structure": {"cell": {"a": 5.561, "b": 7.096, "c": 12.695, "beta": 104.28}, "sites": [["C", "4e", 0.0019, 0.1411, 0.0772], ["C", "4e", 0.0034, 0.2103, 0.6614], ["C", "4e", 0.1962, 0.6274, 0.5145], ["C", "4e", 0.1975, 0.0132, 0.0916], ["H", "4e", 0.0088, 0.558, 0.1827], ["O", "4e", 0.0044, 0.7478, 0.7455], ["O", "4e", 0.015, 0.0393, 0.6254], ["Cl", "4e", 0.4429, 0.7209, 0.0308], ["Cl", "4e", 0.4442, 0.0341, 0.2026]], "relaxed_in": "r²SCAN+rVV10", "starting_structure": "a measured one from the Crystallography Open Database"}, "ground_state": {"method": "r²SCAN+rVV10", "program": "our DFT code", "energy_above_hull_meV_per_atom": 144, "magnetic_order": "none"}, "notes_on_the_results": {"notes": ["The remaining notes are on the crystal's structure and ground state.", "Its volume ends 8% smaller and its cell's a ends 7% shorter than in the measured structure from which it began. The calculation leaves out thermal and zero-point expansion."]}, "run_times": {"this_property": ["Our DFT code, r²SCAN+rVV10 single point with Bader charges (36 atoms, 84 k-points): 24 s on 16 vCPUs (AMD EPYC)."]}}